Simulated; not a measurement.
{"formula": "Rh2IrZn8", "space_group": "Immm", "property": "optical response and colour of a metal", "method": {"name": "r²SCAN", "program": "dft", "known_error": "In our tests on 21 metals, its reflectance near 633 nm missed the measured one by 4 percentage points in the median, but by 19 to 28 in copper, TiN and AuAl₂, and in an earlier test by 38 in VN."}, "notes": ["The spectrum is that of independent particles, without local fields or spin–orbit coupling. The free electrons' damping isn't calculated, but taken as 0.1 eV. The transitions between bands are smeared by 0.1 eV, and their lifetimes, which would smooth peaks and dips, are left out.", "A reflectance is a flat surface's at normal incidence, and the colour is that of its mirror reflection in daylight. They and ε are means over polarisations. The film is free-standing and has that mean ε, and the sunlight is AM1.5G. The sphere is far smaller than the wavelength, and a value for a range is a mean over photon energy.", "The lowest plasmon is taken as the first energy at which ε₁ rises through zero with an ε₂ under 2, or under 5 if that zero is sharp. The strongest peak of energy loss can lie far higher. Over 8 eV ε₁ often grazes zero, so the plasmon can be many eV wide, and another zero could have counted. Its energy hasn't been tested against measurement."], "structure": {"cell": {"a": 4.104, "b": 6.695, "c": 11.207}, "sites": [["Rh", "4i", 0, 0, 0.2863], ["Ir", "2a", 0, 0, 0], ["Zn", "4h", 0, 0.1872, 0.5], ["Zn", "4j", 0.5, 0, 0.1448], ["Zn", "8l", 0, 0.3004, 0.1438]], "relaxed_in": "r²SCAN", "starting_structure": "a calculated one from the Alexandria database"}, "values": {"unscreened_plasma_energy_of_free_electrons_eV": 4.87, "least_unscreened_plasma_energy_over_polarisations_eV": 3.41, "polarisation_of_plasmon_and_onset": "along a", "lowest_plasmon_eV": 14.05, "interband_onset_eV": null, "reflectance_percent": {"450 nm": 48, "550 nm": 52, "633 nm": 56, "650 nm": 56}, "permittivity_at_633_nm": {"ε1": -2.8, "ε2": 17}, "interband_ε2": {"0.5 eV": 39, "0.75 eV": 42, "1 eV": 23, "1.25 eV": 24, "1.5 eV": 22, "2 eV": 16, "3 eV": 10, "5 eV": 9.8}, "plasmonic_quality_−ε1/ε2_at_633_nm": 0.17, "colour_CIELAB": {"L*": 77, "a*": 2, "b*": 4, "C*": 5}, "sunlight_absorbed_by_an_opaque_piece_percent": 42, "daylight_through_a_10_nm_film_percent": 30, "width_of_hyperbolic_range_eV": 0.0, "absorption_of_a_small_sphere_in_water_um2_per_um3": {"400 to 700 nm": 19, "700 to 1350 nm": 5.4}, "mean_interband_ε2_from_800_to_2500_nm": 31}, "ground_state": {"method": "r²SCAN", "program": "dft", "energy_above_hull_meV_per_atom": 53, "magnetic_order": "none"}, "notes_on_the_results": {"notes": ["The free electrons' plasma energy is 4.87 eV (6.4 along a, 4.3 along b and 3.4 along c). The plasmon is given for light polarised along a, where the crystal conducts best. That polarisation's ε₁ first rises through zero at 3.20 eV, but with an ε₂ of 7.0 that is too damped to count as a plasmon. The lowest zero that is sharp, or has little loss, is the plasmon at 14.05 eV.", "Up to 8 eV, the mean ε₂ of the transitions between bands has local peaks of 52 at 0.6 eV and 12 at 4.2 eV. For light polarised along a, the ε₂ of the transitions between bands is already over 1 at 0.3 eV, the lowest energy that is looked at, so no onset is given. A clear window, in which it stays under 1 just above the plasmon, is looked for only where the plasmon lies under 5 eV.", "At 633 nm, by axis, ε is −7.3 + 12i along a, −7.3 + 24i along b and 6.2 + 15i along c. Depending on the polarisation, it reflects 61% along a, 63% along b and 44% along c, a contrast of 19 points.", "Between 0.5 and 5 eV, a small sphere of it in water absorbs with its most prominent peak at 3.28 eV, where its cross-section for each volume is 33 μm² per μm³ and ε is −2.5 + 8.6i for the polarisation that absorbs most. By 5 eV that cross-section has risen further, to 52. The sphere's plasmon needs ε₁ near −3.5 and a small ε₂.", "From 0.85 eV to 3.60 eV, ε₁ is negative for one polarisation and positive for another, and that is the widest of several such stretches. But to count as hyperbolic it has to be larger in size than ε₂ in both, and no such range is 0.05 eV wide. Within that stretch it comes nearest at 1.68 eV, where ε is −12 + 15i along a, −5.6 + 26i along b and 7.1 + 15i along c."]}, "run_times": {"this_property": ["r²SCAN single point with independent-particle optics (11 atoms, 384 k-points, 139 bands, k·p interpolation between the k-points): 2.3 min on 4 vCPUs (AMD EPYC)."]}}